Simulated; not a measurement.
{"formula": "V3AuN", "space_group": "Cmmm", "property": "relaxed structure and formation energy", "method": {"name": "r²SCAN", "program": "our DFT code", "known_error": "On magnetic metals in our tests, it missed measured formation enthalpies by 0.08 eV per atom and volumes by 2% on average. Its competing phases and elements may have used any of our builds. Put on one zero, their energies agreed within 0.13 meV per atom in nine of ten, but about one magnetic run in fifty ended in another state."}, "notes": ["A learned potential took the relaxation's first steps, and DFT finished it. No distortion of lower symmetry was looked for, except any that an order of spins or orbitals brings, so the crystal may be unstable against one.", "The values with spin–orbit coupling rest on a further run, with no atom moved and the spins started along c. All the others leave it out. In our tests on six compounds, our DFT code and VASP differed by 0.01 eV per atom on average in the coupling's effect on the formation energy.", "The hull is built from a list of measured and predicted phases of these elements, in the same method. Most of those were relaxed by a learned potential and then loosely by DFT, which in a few left the potential's cell as it was.", "In our tests the cohesive energies of 22 transition metals missed by 0.4 eV per atom on average, and a compound carries its elements' errors in proportion.", "The states at the Fermi level are averaged over about 0.1 eV.", "A label such as V1 counts that element's sites, in the structure's order.", "The formation energy is relative to bcc V, fcc Au and N₂ molecules.", "A non-collinear magnetic order, of which none was calculated, may be lower.", "r²SCAN can give a metal moments that are too large, or that the real one lacks, and can choose the wrong order."], "values": {"formation_energy_eV_per_atom": -0.696, "energy_above_hull_meV_per_atom": 33, "cohesive_energy_eV_per_atom": 5.14, "band_gap_eV": 0.0, "states_at_fermi_level_per_eV_per_atom": 0.72, "unenhanced_sommerfeld_coefficient_mJ_per_K2_per_mol_of_atoms": 1.71, "density_g_per_cm3": 9.51, "volume_Å3_per_atom": 12.7, "magnetic_order": "antiferromagnetic", "kind_of_order_is_decided_in_this_method": true, "net_moment_μB_per_formula_unit": 0.0, "formation_energy_with_spin_orbit_eV_per_atom": -0.716, "band_gap_with_spin_orbit_eV": 0.0, "states_at_fermi_level_with_spin_orbit_per_eV_per_atom": 0.72, "dimensions_of_bonding": 3, "is_polar": false, "nearest_neighbours_Å": {"V–N": 1.97, "V–Au": 2.79}, "neighbours": {"V1": "2 N at 1.99 Å (180° apart), 8 V (2 at 2.79, 4 at 2.81 and 2 at 2.85 Å) and 4 Au at 2.81 Å", "V2": "2 N at 1.97 Å (94° apart), 8 V at 2.70 to 2.89 Å and 4 Au at 2.85 Å", "V3": "2 N at 1.99 Å (179° apart), 3 Au (2 at 2.79 and 1 at 2.81 Å) and 9 V (8 at 2.81 and 1 at 2.91 Å)", "Au": "11 V (2 at 2.79, 5 at 2.81 and 4 at 2.85 Å) and 1 Au at 2.88 Å [cuboctahedron]", "N": "6 V (2 at 1.97 and 4 at 1.99 Å) [NV₆ octahedron]"}, "lowest_mixture_of_other_formulas": [{"formula": "V2N", "space_group": "P-31m", "share_of_atoms": 0.6, "formation_energy_eV_per_atom": -1.094, "structure_is_from": "the Materials Project"}, {"formula": "VAu2", "space_group": "Immm", "share_of_atoms": 0.24, "formation_energy_eV_per_atom": -0.168, "structure_is_from": "the Materials Project"}, {"formula": "V3Au", "space_group": "Pm-3n", "share_of_atoms": 0.16, "formation_energy_eV_per_atom": -0.121, "structure_is_from": "the Materials Project"}], "energy_above_that_mixture_meV_per_atom": 20}, "structure": {"cell": {"a": 5.582, "b": 11.411, "c": 3.987}, "sites": [["V", "4e", 0.25, 0.25, 0], ["V", "4g", 0.2415, 0, 0], ["V", "4j", 0, 0.1276, 0.5], ["Au", "4j", 0, 0.3738, 0.5], ["N", "4i", 0, 0.126, 0]], "relaxed_in": "r²SCAN", "before_relaxation": {"source": "a calculated one from the Alexandria database", "space_group": "Cmmm", "cell": {"a": 5.609, "b": 11.382, "c": 3.973}, "sites": [["V", "4e", 0.25, 0.25, 0], ["V", "4g", 0.2376, 0, 0], ["V", "4j", 0, 0.1279, 0.5], ["Au", "4j", 0, 0.3743, 0.5], ["N", "4i", 0, 0.1267, 0]]}}, "notes_on_the_results": {"notes": ["The crystal lies 33 meV per atom above another structure of this formula, one from our own calculations in space group Pm-3m. That structure has a formation energy of −0.729 eV per atom and 12.7 Å³ per atom, and is listed with 5 atoms in its primitive cell. On its own mesh of k-points, that structure's gap is zero in r²SCAN (a full calculation may find another magnetic order, and a gap that differs by about 1 eV).", "Another structure of this formula, one from the Materials Project in space group R-3m, lies 1959 meV per atom above the crystal."]}, "run_times": {"relaxation_and_ground_state": ["The learned potential PET-OMat, first guess at the structure, which DFT may not use (10 atoms): 8 s on 4 vCPUs (Intel Xeon).", "Our DFT code, r²SCAN single point (10 atoms, 64 k-points, spin-polarised): 1.9 min on 4 vCPUs (Intel Xeon).", "Our DFT code, r²SCAN relaxation, 6 runs (spin-polarised): from 20 s (10 atoms, 320 k-points, 5 steps) to 35 s (20 atoms, 160 k-points, 6 steps) on 16 vCPUs (AMD EPYC), summing to 2.9 min.", "Our DFT code, r²SCAN single point, 10 runs (10 atoms, light settings): from 11 s (360 k-points) to 41 s (360 k-points, spin-polarised) on 4 vCPUs, summing to 5.1 min.", "Our DFT code, r²SCAN single point, 28 runs (spin-polarised): from 11 s (10 atoms, 360 k-points, light settings) to 2.1 min (20 atoms, 192 k-points, light settings) on 16 vCPUs, summing to 16 min.", "Our DFT code, r²SCAN single point with band energies (20 atoms, 500 k-points, bands at 161 k-points, spin-polarised): 48 s on 16 vCPUs (AMD EPYC).", "Our DFT code, r²SCAN single point with density of states (20 atoms, 108 k-points, 864-point k-mesh for the density of states, spin-polarised): 34 s on 16 vCPUs (AMD EPYC).", "Our DFT code, r²SCAN+SOC single point with density of states (20 atoms, 108 k-points, 864-point k-mesh for the density of states): 1.9 min on 16 vCPUs (AMD EPYC).", "Together these used 6.4 vCPU-hours."]}}